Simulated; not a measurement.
{"formula": "Rb2UCl6", "space_group": "P2_1/c", "property": "Bader charges", "method": {"name": "r²SCAN+U (U = 1 eV on uranium), with Bader's analysis of the density", "program": "our DFT code", "known_error": "In our tests on over 100 crystals, our DFT code's and VASP's mean charges of an element differed by 0.01 e in the median, and by about 0.3 e at most, in perchlorates, where our DFT code's match a calculation with all the electrons."}, "notes": ["A Bader charge is not an oxidation state: in a salt it's usually smaller, and in an alloy it also counts how the atoms share the space.", "Our own script averages the atoms' charges, and gives any maximum of the density on a bond between two like atoms of a non-metal or metalloid to those atoms.", "The values leave out spin–orbit coupling.", "The remaining notes are on the crystal's structure and ground state.", "The ground state's moments on uranium are the spins alone, without the orbital moments that spin–orbit coupling brings. The real moments on uranium, and their order, may be quite different, or they may vanish.", "In our tests on UO₂, CeO₂ and CeF₃, the gap in r²SCAN+U was about 1 to 3 eV too narrow (against the measured gaps in Chen and Kaltsoyannis, J. Phys. Chem. C 126, 11426, 2022; Lukens et al., Chemical Science, 2023; and Itoh et al., Journal of Luminescence, 2009).", "With spin–orbit coupling a gap in r²SCAN+U is usually too narrow, so it needn't be nearer the real one than the gap without.", "r²SCAN+U can choose the wrong magnetic order, or give one to a crystal that really has none."], "caution": "The crystal's structure or ground state is in some doubt; see the notes after the results.", "values": {"mean_charges_e": {"Rb": 0.89, "U": 2.42, "Cl": -0.7}, "mean_basin_volumes_Å3": {"Rb": 29.0, "U": 18.9, "Cl": 36.4}}, "structure": {"cell": {"a": 7.266, "b": 8.372, "c": 12.274, "beta": 123.25}, "sites": [["Rb", "4e", 0.2778, 0.0839, 0.7403], ["U", "2a", 0, 0, 0], ["Cl", "4e", 0.1597, 0.0261, 0.2494], ["Cl", "4e", 0.2133, 0.7265, 0.0461], ["Cl", "4e", 0.3405, 0.1642, 0.0372]], "relaxed_in": "r²SCAN+U (U = 1 eV on uranium)", "starting_structure": "a calculated one from the Alexandria database"}, "ground_state": {"method": "r²SCAN+U", "program": "our DFT code", "energy_above_hull_meV_per_atom": 0, "magnetic_order": "ferromagnetic", "kind_of_order_is_decided_in_this_method": false}, "notes_on_the_results": {"notes": ["The basins leave out 5% of the cell, where the density is under 0.001 electrons per bohr³.", "The remaining notes are on the crystal's structure and ground state.", "The magnetic order is undecided, since the lowest states are too close to rank with confidence. The spins lie 7.3 Å or more apart and hardly couple, so they would be paramagnetic at all but the lowest temperatures."]}, "run_times": {"this_property": ["Our DFT code, r²SCAN+U single point with Bader charges (18 atoms, 72 k-points, spin-polarised): 1.7 min on 16 vCPUs (Intel Xeon)."]}}